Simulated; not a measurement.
{"formula": "Si", "space_group": "Fd-3m", "property": "point defect", "of": {"defect": "P on Si's site"}, "method": {"name": "r²SCAN supercell at one k-point, searched from several starting structures in PBEsol, corrected for its size, and set against HSE06's band edges, with the energies of the states that are stable or nearly so from a larger supercell of 128 atoms", "program": "VASP 6.6.1, with our DFT code for the band edges and the permittivity, and pydefect 0.10.1 for the correction", "known_error": "Twenty donors' levels were 0.15 eV from measured ones on average, but the seven deeper than 0.1 eV were 0.4 off and the worst 1.4; formation energies were 0.5 eV off for Schottky and Frenkel pairs, nearly all in halides, and a like calculation of neutral oxygen vacancies was 0.8 eV off; those tests had no larger supercell."}, "notes": ["Charges from +1 to −1 were calculated, in a supercell of 54 atoms whose images lie 11.5 Å apart. There, at one mean-value k-point, away from Γ, VASP relaxed eight defect structures with PBEsol, and then, with r²SCAN, the best at each charge that the defect held. A relaxation stops, often at its first step in the second functional, once it is predicted to gain under 4 meV more in the first or 8 meV in the second, and that gain is counted. One that runs out of steps may have up to 50 meV left. The size correction (after Kumagai and Oba) uses a static permittivity of 11.7.", "A DX centre isn't ruled out, since the search has missed that deep state of charge −1 in other such donors. Only the nearest neighbours are listed, so longer bonds may be left out."], "caution": "Some of these results are doubtful; see the notes after them.", "values": {"host_band_gap_eV": 1.15, "stable_charges": [1, 0], "further_charges_may_be_stable": true, "transition_levels": [{"charges": "+1/0", "above_valence_band_eV": 1.12, "below_conduction_band_eV": 0.03, "kind": "shallow donor"}], "formation_energy_with_fermi_level_at_valence_band_top_eV": {"+1": -0.31, "0": 0.81}, "formation_energy_with_fermi_level_in_mid_gap_eV": 0.27, "growth_for_these_energies": {"favours_the_defect": "most", "chemical_potentials_from_elements_at_0_K_eV": {"P": -0.36, "Si": 0.0}, "in_equilibrium_with": ["solid SiP from the Materials Project"]}}, "measured": ["Measured on Si (Fd-3m): defect level above the valence band 1.056 eV (for P, donor).", "Measured on Si (cubic, Fd-3m): defect level below the conduction band 45 meV (for P, 298 K, donor).", "Measured on Si (Fd-3m): defect level below the conduction band 44 meV (for P, donor, approximate).", "Measured on Si (diamond, Fd-3m): defect level below the conduction band 0.044 eV (for P, donor)."], "structure": {"origin_choice": 2, "cell": {"a": 5.444}, "sites": [["Si", "8a", 0.125, 0.125, 0.125]], "relaxed_in": "r²SCAN", "starting_structure": "a measured one from the Crystallography Open Database"}, "ground_state": {"method": "r²SCAN", "program": "our DFT code", "energy_above_hull_meV_per_atom": 0, "magnetic_order": "none"}, "notes_on_the_results": {"notes": ["Aligned by the mean electrostatic potential, HSE06's valence-band top lies 0.27 eV below r²SCAN's, and its conduction-band bottom 0.09 eV above r²SCAN's, whose gap is 0.79 eV with the supercell's settings. Unless it is said below, a deep level stays put while those edges move, so its depth changes by that edge's shift.", "With r²SCAN, VASP also relaxed the states that are stable or nearly so in a larger supercell, of 128 atoms whose images lie 15.4 Å apart, and corrected them likewise. That changed their energies by −0.02 eV at +1 and −0.05 eV at 0. The results include those changes, while the structures and any other state's energy are the first cell's. Counting from the valence-band top, the first cell alone gave (+1/0) shallow, about 0.028 eV from the conduction-band bottom by a hydrogen-like model.", "The level (+1/0) is shallow: no deeper state of its electron was found by a search that began in PBEsol, and a hydrogen-like model with a calculated band mass of 0.28 free-electron masses binds it by roughly 0.028 eV.", "At a charge of +1, it has 4 Si at 2.36 Å, where Si had 4 Si at 2.36 Å.", "With the Fermi level at the valence-band top, the formation energy is 2.54 eV at a charge of −1. By these runs that charge is never stable, and in a larger cell the defect may not keep it.", "With the Fermi level less than 0.31 eV above the valence-band top its energy is below zero, so it would form until it had pushed the Fermi level back.", "The remaining notes are on the crystal's structure and ground state.", "At its size, the gap in r²SCAN is typically 20 to 40% too narrow, by our tests, and can be under half the real one."]}, "run_times": {"this_property": ["Our DFT code, r²SCAN single point (2 atoms, 6×6×6 k-mesh): 5 s on 4 vCPUs (Intel Xeon).", "Our DFT code, HSE06 single point with band energies (2 atoms, 7×7×7 k-mesh, bands at 3 k-points): 4 s on 16 vCPUs (Intel Xeon).", "Our DFT code, r²SCAN single point with band energies (2 atoms, 432 k-points, bands at 4 k-points): 5 s on 4 vCPUs (Intel Xeon).", "Our DFT code, r²SCAN DFPT Γ-point phonons, permittivity and Born charges with their ground state (2 atoms, 7×7×7 k-mesh, 12×12×12 k-mesh for the density and further k-points of its own for the field's response): 14 s on 4 vCPUs (Intel Xeon).", "pydefect, finite-size charge corrections, 9 runs: 2 to 3 s each on 4 vCPUs (AMD EPYC), summing to 23 s.", "Its runs, timed or not, include those on the perfect crystal, and any on an element, but not those behind its hull of competing phases."]}}